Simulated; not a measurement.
{"formula": "Nd2Sm2NICl4", "space_group": "C2/m", "property": "band gap", "method": {"name": "HSE06, without phonons or spin–orbit coupling", "program": "our DFT code", "known_error": "In our tests HSE06 closed several narrow gaps, of up to 0.3 eV, and an optical one of 0.75 eV. A zero can also be false where the real crystal has a lower symmetry."}, "notes": ["The calculation keeps the crystal's symmetry, so it could miss a gap that needs orbitals or charges to order, or atoms to pair.", "The remaining notes are on the crystal's structure and ground state.", "Nd and Sm are calculated as trivalent, with their 4f electrons held in the core, so those moments and levels are left out. Their PAW files are pslibrary's, regenerated with an added f projector that was set by agreement with VASP.", "The ground state's values with spin–orbit coupling are our DFT code's without it, plus the changes that VASP finds in r²SCAN, since our DFT code can't add it with our PAW files that hold 4f electrons in the core."], "caution": "Some of these results are doubtful; see the notes after them.", "values": {"band_gap_eV": 0.0}, "structure": {"cell": {"a": 17.104, "b": 3.813, "c": 8.428, "beta": 106.88}, "sites": [["Nd", "4i", 0.1486, 0, 0.0853], ["Sm", "4i", 0.5017, 0, 0.1942], ["N", "2a", 0, 0, 0], ["I", "2c", 0, 0, 0.5], ["Cl", "4i", 0.3315, 0, 0.1566], ["Cl", "4i", 0.3299, 0, 0.659]], "relaxed_in": "r²SCAN+rVV10", "starting_structure": "a calculated one from the Open Quantum Materials Database"}, "ground_state": {"method": "r²SCAN+rVV10", "program": "our DFT code", "energy_above_hull_meV_per_atom": 24, "band_gap_eV": 0.0, "band_gap_with_spin_orbit_eV": 0.0, "magnetic_order_without_4f_moments": "none"}, "notes_on_the_results": {"notes": ["The bands touch, cross or nearly do, so any gap is under 0.05 eV.", "The band edges aren't followed once the gap has closed, so how far the bands overlap or have crossed is unknown.", "With spin–orbit coupling a gap may open where bands touch or cross.", "The remaining notes are on the crystal's structure and ground state.", "Sm's empty 4f level may really lie below the conduction band, and narrow the gap. Sm is really divalent in salts such as its diiodide, but is held trivalent here. This crystal's salt-forming anions can't take three electrons from each Sm, so it may really hold Sm²⁺, with another gap, volume and energy, or lie above a mixture that does. Nd is really divalent in salts such as its diiodide, but is held trivalent here. This crystal's salt-forming anions can't take three electrons from each Nd, so it may really hold Nd²⁺, with another gap, volume and energy, or lie above a mixture that does."]}, "run_times": {"this_property": ["Our DFT code, HSE06 single point with band energies (10 atoms, 80 k-points, bands at 5 k-points): 5.8 min on 16 vCPUs (Intel Xeon)."]}}